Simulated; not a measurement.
{"material": "AlN with Ca on 16.7% of the cation sites and Ti on 16.7% of the cation sites, as a (0001) film at -1% biaxial strain", "wanted": "its permittivity, stiffness and piezoelectric constants", "series": ["AlN with 8 X on cation sites and 8 Ti on cation sites, in a cell of 48 formula units, as a film at -1% strain: the element X changes", "AlN with n Ca on cation sites and n Ti on cation sites, in a cell of 48 formula units, as a film at -1% strain: the number n changes", "AlN with 8 Ca on cation sites and 8 Ti on cation sites, in a cell of 48 formula units, as a film: the strain changes", "AlN with 8 Ca on cation sites and 8 X on cation sites, in a cell of 48 formula units, as a film at -1% strain: the element X changes"], "method": "Plane-wave PAW DFT in our DFT code, at 0 K, in a neutral periodic cell of 48 formula units, Al32Ca8Ti8N48, with a smooth cutoff centred at 570 eV (510 in HSE06). Structures were searched with the learned potential PET-MAD, and relaxed on the forces of r²SCAN+rVV10. The cations are in one fixed quasi-random arrangement. The film is a bulk cell with no surfaces, whose plane is held at this strain from the same composition's stress-free wurtzite phase (positive is tensile). Its height is free. Values in r²SCAN, PBEsol and LDA are each relaxed again in that functional, on its own lattice. Gaps are between the last filled and the first empty level on four k-points that include Γ, after a search for lower electronic states, and HSE06's are on the r²SCAN+rVV10 structures. Optical permittivities and Born charges are by perturbation theory, on k-points that our DFT code refines. The ions' harmonic response, the stiffness and the Berry phases are by finite differences on the k-point (¼, ¼, ¼).", "definitions": "Permittivities are relative and at fixed strain, stiffnesses are at fixed field, and piezoelectric constants are the proper ones. All are those of one domain, with no part from moving walls, hopping defects or a change of phase. Axis 3 is c, from a cation to the anion that it bonds along c, and the tensors are averaged about it. d33f = e33/C33 and e31f = e31 − e33·C13/C33 are a clamped film's, kt² = e33²/(e33² + ε₀·ε33·C33), and the sound speed is the longitudinal one at open circuit. Stiffnesses are the slopes of the stress in the strained state, and C13 is that of σ3. The effective polar frequency is that at which one vibration with all the Born charges' strength would give the ions' part of the permittivity. The shifts are means along axis 3, for a field or a strain along it, and linearity is tested only there. Coordinations are Hoppe's effective ones.", "known_errors": ["Mean errors of r²SCAN+rVV10 against measurements at room temperature, with marks that were set beforehand: undoped wurtzites' stiffness, 5% on 15 values (mark 10%); undoped wurtzites' piezoelectric constants, 17% on 6 values (mark 20%); undoped wurtzites' static permittivity, 8% on 5 values (mark 15%); AlScN's stiffness, 5% on 14 values (mark 10%) and 8% on 6 changes with doping (mark 50%); AlScN's piezoelectric constants e, 10% on 11 values (mark 20%) and 22% on 2 changes with doping (mark 50%); AlScN's piezoelectric constants d, 13% on 7 values (mark 30%); d33 in wurtzite alloys other than AlScN, 57% on 4 values (mark 30%), which misses; their gain in d33, 37% on 6 changes with doping (mark 50%); AlN alloys' coupling, 36% on 7 values (mark 30%) and 65% on 2 changes with doping (mark 50%), which misses; AlN alloys' sound speed, 6% on 5 values (mark 7%) and 20% on 3 changes with doping (mark 50%); AlN alloys' static permittivity, 19% on 8 values (mark 20%); wurtzites' optical permittivity, 12% on 11 values (mark 10%) and 37% on 5 changes with doping (mark 50%), which misses.", "For AlN and its alloys alone, the sizes were off by these amounts: static permittivity −35 to +15% (9 values); constants e −13 to +24% (14 values); constants d −22 to +28% (9 values); coupling −4 to +94% (7 values); stiffness −16 to +14% (19 values); optical permittivity −6 to −3% (3 values).", "Most alloys' measured values are films' or resonators', and laboratories differ by up to about half, so that error may not all be the method's. Strained films, GaN's piezoelectric constants and hosts other than AlN, GaN and ZnO weren't checked against measurements.", "Against denser k-meshes, in three alloys, the semilocal permittivities, stiffnesses and e33 moved by 0.2% at most, and the shears' e by under 2%.", "In 8 polar cells VASP, along our DFT code's patterns of shifts, differed on average by 12.6% in the ions' part of ε33, 1.2% in e33 and 0.3% in C33.", "In 12 nitride alloys, the standard deviation between two or three quasi-random arrangements was 0 to 8% in e33, 1 to 12% in d33f and 0 to 5% in ε33."], "phases": {"wurtzite": {"static_permittivity_33": {"r²SCAN+rVV10": 12.43, "r²SCAN": 12.69, "PBEsol": 13.26, "LDA": 12.88}, "static_permittivity_11": {"r²SCAN+rVV10": 10.02, "r²SCAN": 10.05, "PBEsol": 10.71, "LDA": 10.52}, "optical_permittivity_33": {"r²SCAN+rVV10": 5.35, "r²SCAN": 5.32, "PBEsol": 5.89, "LDA": 5.84}, "optical_permittivity_11": {"r²SCAN+rVV10": 5.16, "r²SCAN": 5.13, "PBEsol": 5.65, "LDA": 5.61}, "e33_C_per_m2": {"r²SCAN+rVV10": 1.3, "r²SCAN": 1.2, "PBEsol": 1.41, "LDA": 1.53}, "e31_C_per_m2": {"r²SCAN+rVV10": -0.66, "r²SCAN": -0.66, "PBEsol": -0.67, "LDA": -0.69}, "e15_C_per_m2": {"r²SCAN+rVV10": -0.36, "r²SCAN": -0.34, "PBEsol": -0.37, "LDA": -0.39}, "d33f_pm_per_V": {"r²SCAN+rVV10": 4.97, "r²SCAN": 4.58, "PBEsol": 5.83, "LDA": 6.1}, "e31f_C_per_m2": {"r²SCAN+rVV10": -1.25, "r²SCAN": -1.19, "PBEsol": -1.35, "LDA": -1.45}, "thickness_coupling_kt2_percent": {"r²SCAN+rVV10": 5.6, "r²SCAN": 4.7, "PBEsol": 6.5, "LDA": 7.6}, "C33_GPa": {"r²SCAN+rVV10": 262, "r²SCAN": 261, "PBEsol": 242, "LDA": 251}, "C11_GPa": {"r²SCAN+rVV10": 298, "r²SCAN": 297, "PBEsol": 280, "LDA": 294}, "C12_GPa": {"r²SCAN+rVV10": 142, "r²SCAN": 139, "PBEsol": 138, "LDA": 147}, "C13_GPa": {"r²SCAN+rVV10": 118, "r²SCAN": 114, "PBEsol": 116, "LDA": 124}, "C44_GPa": {"r²SCAN+rVV10": 80, "r²SCAN": 80, "PBEsol": 74, "LDA": 77}, "sound_speed_along_c_km_per_s": {"r²SCAN+rVV10": 9.09, "r²SCAN": 9.05, "PBEsol": 8.79, "LDA": 8.89}, "gap_eV": {"r²SCAN+rVV10": 1.61, "r²SCAN": 1.61, "PBEsol": 1.36, "LDA": 1.33, "HSE06": 2.48}, "lattice_constants_A": {"r²SCAN+rVV10": [3.217, 5.145], "r²SCAN": [3.222, 5.156], "PBEsol": [3.222, 5.141], "LDA": [3.197, 5.092]}, "what_explains_them_in_r²SCAN+rVV10": {"c_over_a": 1.599, "mean_u": 0.3838, "least_and_most_buckling_of_a_column_A": [0.2, 0.75], "volume_per_cation_site_A3": 23.06, "density_g_per_cm3": 3.359, "by_element": {"Al": {"coordination": 3.9, "bond_A": 1.895, "bader_charge_e": 2.49, "born_charge_11_33_e": [2.66, 2.77], "shift_against_N_pm_per_MV_per_cm": 0.29, "shift_against_N_pm_per_percent_of_strain": 0.66}, "Ca": {"coordination": 4.0, "bond_A": 2.262, "bader_charge_e": 1.43, "born_charge_11_33_e": [2.22, 2.28], "shift_against_N_pm_per_MV_per_cm": 0.4, "shift_against_N_pm_per_percent_of_strain": 2.19}, "Ti": {"coordination": 3.9, "bond_A": 1.918, "bader_charge_e": 2.02, "born_charge_11_33_e": [3.39, 3.56], "shift_against_N_pm_per_MV_per_cm": 0.32, "shift_against_N_pm_per_percent_of_strain": 1.33}, "N": {"coordination": 3.5, "bond_A": 1.91, "bader_charge_e": -2.23, "born_charge_11_33_e": [-2.71, -2.82]}}, "mean_stress_in_the_plane_GPa": -3.2, "effective_polar_frequency_11_33_per_cm": [589, 506], "ions'_part_of_the_permittivity_33": {"linear": 7.09, "between fields of ±1 MV/cm": 7.09}, "with_the_ions_clamped": {"e33_C_per_m2": -0.64, "C33_GPa": 390}, "ions'_part_of_e33_C_per_m2": {"linear": 1.95, "between strains of ±0.5%": 1.94}}}}, "changes": {"from": "AlN with Ca on 16.7% of the cation sites and Ti on 16.7% of the cation sites, as a (0001) film at 0% biaxial strain", "the wurtzite phase's static permittivity along c": {"r²SCAN+rVV10": -0.25, "r²SCAN": -0.26, "PBEsol": -0.29, "LDA": -0.27, "methods_agree_on_the_sign": "yes"}, "the wurtzite phase's e33, in C/m²": {"r²SCAN+rVV10": -0.19, "r²SCAN": -0.17, "PBEsol": -0.21, "LDA": -0.22, "methods_agree_on_the_sign": "yes"}, "the wurtzite phase's d33 with its plane clamped, in pm/V": {"r²SCAN+rVV10": -1.15, "r²SCAN": -1.09, "PBEsol": -1.45, "LDA": -1.49, "methods_agree_on_the_sign": "yes"}, "the wurtzite phase's thickness coupling kt², in %": {"r²SCAN+rVV10": -1.9, "r²SCAN": -1.7, "PBEsol": -2.4, "LDA": -2.6, "methods_agree_on_the_sign": "yes"}, "the wurtzite phase's C33, in GPa": {"r²SCAN+rVV10": 19, "r²SCAN": 19, "PBEsol": 20, "LDA": 21, "methods_agree_on_the_sign": "yes"}}, "r²SCAN+rVV10_structure_of_the_wurtzite_phase": {"cell_A": [[9.652, 0.0, 0.0], [0.0, 11.145, 0.0], [0.0, 0.0, 10.29]], "fractional_positions": {"Al": "0.9971 0.0057 0.9985; 0.1687 0.2446 0.0029; 0.0022 0.1570 0.2484; 0.9943 0.0048 0.5021; 0.1603 0.2570 0.5043; 0.9979 0.1709 0.7483; 0.1596 0.4179 0.7416; 0.9857 0.6701 0.2611; 0.1585 0.9207 0.2542; 0.9935 0.4997 0.5111; 0.9918 0.6663 0.7405; 0.1532 0.9138 0.7481; 0.3306 0.1619 0.2571; 0.5058 0.4117 0.2577; 0.5063 0.2529 0.4945; 0.3325 0.4987 0.0182; 0.5063 0.7347 0.0013; 0.5103 0.9206 0.2627; 0.5146 0.7510 0.4972; 0.5151 0.9022 0.7444; 0.8382 0.2503 0.9921; 0.6699 0.1620 0.2580; 0.6720 0.0009 0.5026; 0.8357 0.2457 0.5008; 0.6718 0.1708 0.7389; 0.8364 0.4147 0.7435; 0.6644 0.4930 0.0020; 0.8309 0.9222 0.2629; 0.6752 0.4987 0.5006; 0.8299 0.7558 0.5086; 0.6737 0.6632 0.7434; 0.8390 0.9268 0.7441", "Ca": "0.1624 0.4064 0.2468; 0.3393 0.9868 0.9908; 0.3350 0.9976 0.4943; 0.3346 0.1588 0.7381; 0.5078 0.4198 0.7533; 0.3354 0.6948 0.7613; 0.6631 0.0091 0.9901; 0.8209 0.7595 0.9838", "Ti": "0.9975 0.4981 0.9910; 0.1543 0.7462 0.0126; 0.1537 0.7503 0.4930; 0.5032 0.2561 0.0111; 0.3376 0.6715 0.2395; 0.3293 0.5006 0.5005; 0.8326 0.4118 0.2474; 0.6716 0.6660 0.2545", "N": "0.9941 0.9958 0.1891; 0.1651 0.2180 0.1814; 0.9997 0.1677 0.4355; 0.1570 0.4255 0.4610; 0.0048 0.0099 0.6843; 0.1417 0.2629 0.6851; 0.0047 0.1716 0.9378; 0.1699 0.4159 0.9539; 0.9734 0.5162 0.1790; 0.1509 0.7494 0.2052; 0.9851 0.6596 0.4446; 0.1330 0.9058 0.4333; 0.9968 0.5020 0.6965; 0.1323 0.7594 0.6709; 0.0164 0.6527 0.9250; 0.1387 0.8964 0.9383; 0.3352 0.9912 0.2283; 0.5046 0.2467 0.2060; 0.3286 0.1992 0.4373; 0.5109 0.4217 0.4424; 0.3329 0.9553 0.7178; 0.5236 0.2419 0.6674; 0.3418 0.1888 0.9562; 0.4934 0.4208 0.9792; 0.3559 0.5087 0.2051; 0.5107 0.7535 0.1933; 0.3382 0.6748 0.4349; 0.5312 0.9042 0.4386; 0.3108 0.5030 0.6767; 0.5330 0.7484 0.6704; 0.3261 0.6652 0.9945; 0.5162 0.8744 0.9217; 0.6704 0.0021 0.2115; 0.8366 0.2470 0.1847; 0.6743 0.1673 0.4392; 0.8385 0.4125 0.4355; 0.6714 0.0035 0.6899; 0.8377 0.2520 0.6862; 0.6683 0.2021 0.9244; 0.8312 0.4160 0.9369; 0.6686 0.4947 0.1931; 0.8286 0.7561 0.2138; 0.6751 0.6617 0.4378; 0.8361 0.9186 0.4498; 0.7000 0.5102 0.6753; 0.8344 0.7556 0.6970; 0.6414 0.6382 0.9265; 0.8539 0.9406 0.9178"}}, "run_times": ["one phase's search with PET-MAD, and its r²SCAN+rVV10 relaxations in our DFT code, 2 runs (96 atoms): 181 to 259 s each on 8 vCPUs (AMD EPYC).", "one phase's r²SCAN+rVV10 relaxations in our DFT code as a clamped film, with starts and steps from PET-MAD (96 atoms): 123 s on 8 vCPUs (AMD EPYC).", "r²SCAN+rVV10 relaxations and responses to fields and strains, for 1 phase, in our DFT code (96 atoms): 889 s on 16 vCPUs (AMD EPYC).", "the phases relaxed again in r²SCAN, in our DFT code, with steps from PET-MAD (96 atoms): 58 s on 8 vCPUs (AMD EPYC).", "r²SCAN relaxations and responses to fields and strains, for 1 phase, in our DFT code (96 atoms): 451 s on 16 vCPUs (AMD EPYC).", "the phases relaxed again in PBEsol, in our DFT code, with steps from PET-MAD (96 atoms): 59 s on 8 vCPUs (AMD EPYC).", "PBEsol relaxations and responses to fields and strains, for 1 phase, in our DFT code (96 atoms): 359 s on 16 vCPUs (AMD EPYC).", "the phases relaxed again in LDA, in our DFT code, with steps from PET-MAD (96 atoms): 51 s on 8 vCPUs (AMD EPYC).", "LDA relaxations and responses to fields and strains, for 1 phase, in our DFT code (96 atoms): 410 s on 16 vCPUs (Intel Xeon).", "HSE06 single points in our DFT code, with a search for lower electronic states (96 atoms): 279 s on 16 vCPUs (Intel Xeon 6975P-C)."]}